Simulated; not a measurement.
{"formula": "BaIn6Ge2", "space_group": "P4/mmm", "property": "orbital make-up of the electronic states", "method": {"name": "r²SCAN, with Löwdin's projections of the states", "program": "our DFT code", "known_error": "In our tests on 61 crystals, our DFT code and VASP agreed within 0.05 eV on a centre and 1 point on a share nine times in ten, but another choice of orbitals often changes a share by 10 to 60% of itself, and typically moves a centre by 0.1 eV, or by 0.3 for an early metal's d and 0.7 for a metal's p."}, "notes": ["Our DFT code projects the states on free atoms' orbitals, made orthogonal by Löwdin's method, and our own script averages over energy, so counts and shares are approximate.", "A shell's centre is the mean energy of the middle 80% of its filled states, over all its element's atoms, and its marks are the means around their 10% and 90% points. Its count includes its share of the bonds, so a formally empty shell has one too.", "Energies are from the Fermi level, and states are counted down to −17 eV. A shell may have gaps between its marks, so its centre is a mean and needn't be a level. Weight in a distant band can pull a mark far out, and the centre too.", "Densities of states are of both spins, and are converged to about 5%, except beside narrow peaks and in dips. Those at the Fermi level are averaged over about 0.1 eV, so beside a steep edge they take in its tail.", "The rest of the states lies in shells that aren't named, such as most elements' outer s, or in no orbital, as between the atoms. Most metals' empty p shells aren't projected on, so their neighbours' counts and shares take in part of that weight.", "The empty d shell of Ba is projected on for the shares, and not for the counts.", "The d shell of Ba is wide enough to take in part of the neighbours' states, so its weight at the Fermi level can be too high.", "These states are calculated without spin–orbit coupling, which would split Ba 5p and In 5p."], "structure": {"cell": {"a": 4.638, "c": 11.24}, "sites": [["Ba", "1a", 0, 0, 0], ["In", "1b", 0, 0, 0.5], ["In", "1d", 0.5, 0.5, 0.5], ["In", "4i", 0, 0.5, 0.2774], ["Ge", "2h", 0.5, 0.5, 0.1128]], "relaxed_in": "r²SCAN", "starting_structure": "a calculated one from the Alexandria database"}, "values": {"filled_shells": {"Ba 5p": {"electrons_per_atom": 6.0, "centre_eV": -13.87, "lower_mark_eV": -14.0, "upper_mark_eV": -13.2}, "In 5s": {"electrons_per_atom": 1.3, "centre_eV": -4.53, "lower_mark_eV": -8.4, "upper_mark_eV": -0.8}, "In 5p": {"electrons_per_atom": 1.7, "centre_eV": -3.57, "lower_mark_eV": -8.5, "upper_mark_eV": -0.6}, "Ge 4s": {"electrons_per_atom": 1.5, "centre_eV": -8.15, "lower_mark_eV": -10.3, "upper_mark_eV": -3.0}, "Ge 4p": {"electrons_per_atom": 3.0, "centre_eV": -2.76, "lower_mark_eV": -7.2, "upper_mark_eV": -0.5}}, "states_at_the_fermi_level_per_eV_per_atom": 0.48, "mean_states_per_eV_per_atom_in_ranges_from_the_fermi_level": {"−1.5 to 0 eV": 0.47, "−0.3 to 0 eV": 0.46, "0 to 0.3 eV": 0.45, "0 to 1.5 eV": 0.44}, "shares_at_the_fermi_level_percent": {"In 5p": 42, "In 5s": 22, "Ge 4p": 19, "Ba 5d": 10, "Ge 4s": 3, "the rest": 3}, "states_at_the_fermi_level_per_eV_per_atom_of_its_element": {"Ba 5d": 0.45, "In 5s": 0.16, "In 5p": 0.3, "Ge 4s": 0.073, "Ge 4p": 0.41}}, "ground_state": {"method": "r²SCAN", "program": "our DFT code", "energy_above_hull_meV_per_atom": 108, "magnetic_order": "none"}, "notes_on_the_results": {"notes": ["Within 1.5 eV of the Fermi level the density of states, per eV and atom and averaged over about 0.1 eV, is highest (0.58) at +1.15 eV. Within 1.5 eV of the Fermi level it is lowest (0.31) at +0.45 eV."]}, "run_times": {"this_property": ["Our DFT code, r²SCAN single point with density of states, 2 runs (9 atoms, 256 k-points, 1,176-point k-mesh for the density of states): 20 to 22 s each on 16 vCPUs (AMD EPYC).", "Of these, the runs added for the analysis of the shells (methods run: r²SCAN) used 5.3 vCPU-minutes.", "Of these, the runs added for the analysis of the Fermi level (methods run: r²SCAN) used 5.9 vCPU-minutes.", "A calculation may also rest on runs that weren't added for it."]}}